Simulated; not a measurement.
{"formula": "Y3RhPd", "space_group": "P-1", "property": "electric field gradients and quadrupole couplings", "method": {"name": "r²SCAN", "program": "our DFT code", "known_error": "In our tests on 74 crystals, 83 quadrupole couplings of various elements lay typically 10% from the measured ones, and within 25% four times in five, though small ones can be far off."}, "notes": ["The gradients are for atoms at rest. Vzz is the tensor's principal value of largest size. A coupling is the size of eQVzz/h, for the isotope's tabulated quadrupole moment Q (Stone, IAEA, INDC(NDS)-0833, 2021). A site's number counts its element's sites in the structure's order.", "The gradient at Pd is what is left of large parts that cancel. In our repeats of gradients over 0.3 × 10²¹ V/m² that passed our other checks, our DFT code's and VASP's sizes differed by over a quarter at 3 of 36 sites of Pd and 12 of 55 of Pt."], "caution": "Some of these results are doubtful; see the notes after them.", "values": {"sites": {"Y1": {"Vzz_1e21_V_per_m2": -8.46, "asymmetry": 0.98}, "Y2": {"Vzz_1e21_V_per_m2": 4.31, "asymmetry": 0.68}, "Y3": {"Vzz_1e21_V_per_m2": 8.98, "asymmetry": 0.55}, "Rh": {"Vzz_1e21_V_per_m2": -10.6, "asymmetry": 0.4}, "Pd": {"Vzz_1e21_V_per_m2": -9.93, "asymmetry": 0.49, "Vzz_axis": "at 58° to its shortest bond (to Y)", "isotope": "105Pd", "quadrupole_coupling_size_MHz": 158, "highest_NQR_line_MHz": 45.6}}}, "structure": {"cell": {"a": 5.546, "b": 5.937, "c": 7.782, "alpha": 80.95, "beta": 77.74, "gamma": 75.31}, "sites": [["Y", "2i", 0.0566, 0.2032, 0.1096], ["Y", "2i", 0.213, 0.2007, 0.539], ["Y", "2i", 0.4301, 0.6324, 0.1906], ["Rh", "2i", 0.4287, 0.8969, 0.8454], ["Pd", "2i", 0.2795, 0.6883, 0.5641]], "relaxed_in": "r²SCAN", "starting_structure": "a calculated one from the Alexandria database"}, "ground_state": {"method": "r²SCAN", "program": "our DFT code", "energy_above_hull_meV_per_atom": 45, "magnetic_order": "none"}, "notes_on_the_results": {"notes": ["By Löwdin's projections, Pd's d orbitals hold 9.30 electrons, and dxy + dx²−y² − (dxz + dyz)/2 − dz² is +0.02, with z along the axis of Vzz. These counts move charge from anions to cations, so they compare only between sites with like neighbours, and to about 0.03 electron. A positive imbalance makes Vzz more positive, but uneven p orbitals, which aren't counted, often outweigh it.", "At Y1, Y2, Y3 and Rh, a coarser mesh of k-points may change the gradient by up to a quarter, or by 0.04 × 10²¹ V/m² where it is small.", "Where the asymmetry is near 1, Vzz's sign and axis say little."]}, "run_times": {"this_property": ["Our DFT code, r²SCAN single point with electric field gradients, 2 runs (10 atoms): 38 s (840 k-points) and 73 s (1,800 k-points) on 16 vCPUs (AMD EPYC).", "Our DFT code, r²SCAN single point (10 atoms, 378 k-points): 24 s on 16 vCPUs (AMD EPYC).", "Together these used 36 vCPU-minutes."]}}